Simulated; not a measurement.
{"formula": "PbS", "space_group": "P6_3/m", "property": "Bader charges", "method": {"name": "r²SCAN+rVV10, with Bader's analysis of the density", "program": "our DFT code", "known_error": "In our tests on over 100 crystals, our DFT code's and VASP's mean charges of an element differed by 0.01 e in the median, and by about 0.3 e at most, in perchlorates, where our DFT code's match a calculation with all the electrons."}, "notes": ["A Bader charge is not an oxidation state: in a salt it's usually smaller, and in an alloy it also counts how the atoms share the space.", "Our own script averages the atoms' charges, and gives any maximum of the density on a bond between two like atoms of a non-metal or metalloid to those atoms.", "The values leave out spin–orbit coupling.", "The remaining notes are on the crystal's structure and ground state.", "Without spin–orbit coupling, the gap in r²SCAN+rVV10 of a compound of Pb, Bi or Po can be far wider than the real one, as it is in PbTe and Bi₂Te₃.", "With spin–orbit coupling a gap in r²SCAN+rVV10 is usually too narrow, so it needn't be nearer the real one than the gap without."], "caution": "The crystal's structure or ground state is in some doubt; see the notes after the results.", "structure": {"cell": {"a": 8.304, "c": 5.896}, "sites": [["Pb", "6h", 0.075, 0.377, 0.25], ["S", "6h", 0.3422, 0.2625, 0.25]], "relaxed_in": "r²SCAN+rVV10", "starting_structure": "a calculated one from the Alexandria database"}, "values": {"mean_charges_e": {"Pb": 1.0, "S": -1.0}, "mean_basin_volumes_Å3": {"Pb": 27.3, "S": 31.4}}, "ground_state": {"method": "r²SCAN+rVV10", "program": "our DFT code", "energy_above_hull_meV_per_atom": 131, "magnetic_order": "none"}, "notes_on_the_results": {"notes": ["The remaining notes are on the crystal's structure and ground state.", "The crystal's relaxation moved far from the starting structure.", "The crystal lies 131 meV per atom above another structure of this formula, a measured one (COD 9013402) in space group Fm-3m."]}, "run_times": {"this_property": ["Our DFT code, r²SCAN+rVV10 single point with Bader charges (12 atoms, 175 k-points): 24 s on 4 vCPUs (AMD EPYC)."]}}